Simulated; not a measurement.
{"formula": "ZrNi5", "space_group": "F-43m", "property": "relaxed structure and ground state", "method": {"name": "PBE0", "program": "dft", "in_general": "The crystal is relaxed with density functional theory in a plane-wave PAW code, using PBE0, a hybrid functional with a quarter of exact exchange, with spin. DFT starts from a learned potential's guess (PET-MAD or PET-OMat) where that lies near the starting structure, and from the starting structure too where the guess goes far. A few collinear magnetic orders are tried wherever a moment survives, and the relaxation keeps the starting symmetry unless such an order lowers it. All this is at 0 K, for perfectly ordered crystals, without zero-point energy, spin–orbit coupling, a Hubbard U or long-range dispersion forces. Here r²SCAN relaxes each crystal first and searches its magnetic orders. PBE0 then relaxes it again on a coarser k-mesh, and its energy is corrected to the usual mesh by the change that r²SCAN shows between the two. In HSE06, where we tested it, that leaves an error of about 2 meV per atom in an insulator, and up to 20 in a metal. Where both functionals give a crystal no moments and a gap of over 0.15 eV, and r²SCAN shows that the coarser mesh displaces its structure, that is corrected in the same way.", "caveats": ["Elemental Ni's magnetic order and energy are in doubt, since its d orbitals have several states. In our tests in HSE06, a ferromagnet of lower symmetry lay 0.05 eV per atom below the cubic one that was compared.", "In a magnetic alloy or element, PBE0 has several states of the d orbitals, and one of lower symmetry may lie below this one. In our tests in HSE06 one did in four of eight such metals, by 0.04 to 0.21 eV per atom."]}, "notes": ["PBE0 began from r²SCAN's result, and ran on a coarser k-mesh. Its energy is corrected to the usual mesh by the change that r²SCAN shows between the two, which in a metal leaves it uncertain by 5 to 20 meV per atom.", "Elemental Ni's magnetic order and energy are in doubt, since its d orbitals have several states. In our tests in HSE06, a ferromagnet of lower symmetry lay 0.05 eV per atom below the cubic one that was compared."], "values": {"volume_Å3_per_atom": 12.45, "density_g_per_cm3": 8.55, "formation_energy_eV_per_atom": -0.324, "band_gap_eV": 0.0, "magnetic_order": "ferromagnetic", "net_spin_moment_μB_per_formula_unit": 2.0, "largest_atomic_spin_moment_μB": 1.04}, "structure": {"cell": {"a": 6.686}, "sites": [["Zr", "4a", 0, 0, 0], ["Ni", "4c", 0.25, 0.25, 0.25], ["Ni", "16e", 0.6226, 0.6226, 0.6226]], "relaxed_in": "PBE0", "starting_structure": "a calculated one from the Materials Project", "before_relaxation": {"space_group": "F-43m", "cell": {"a": 6.648}, "sites": [["Zr", "4a", 0, 0, 0], ["Ni", "4c", 0.25, 0.25, 0.25], ["Ni", "16e", 0.6235, 0.6235, 0.6235]]}}, "notes_on_the_results": {"notes": ["Relaxed ZrNi₅: space group F-43m, 6 atoms in the primitive cell, 12.45 Å³ per atom, 8.55 g/cm³", "Neighbours: Zr has 16 Ni (12 at 2.78 and 4 at 2.90 Å). Ni1 has 12 Ni at 2.77 Å and 4 Zr at 2.90 Å. Ni2 has 9 Ni (3 at 2.32, 3 at 2.41 and 3 at 2.77 Å) and 3 Zr at 2.78 Å [icosahedron].", "Formation energy: −0.324 eV per atom, from hcp Zr (space group P6_3/mmc) and fcc Ni (space group Fm-3m, antiferromagnetic in the lowest state that our search found in PBE0, unlike the real metal).", "Magnetism: ferromagnetic, with a net moment of 2.00 μB per formula unit (μ₀M = 0.312 T). The moments within atomic spheres, whose radii are about 0.4 of each atom's shortest bond and so grow with it, are Zr −0.31, Ni1 1.04, Ni2 0.52 μB. The opposed moments on Zr are too small to count in the order's name, and over 0.5 μB they would make it ferrimagnetic. This order is the lowest that a search in r²SCAN found from 11 collinear starts. In r²SCAN itself, the best order with opposed spins lies 66 meV per magnetic atom above parallel spins.", "A second start, with a U on the open shells, didn't converge in at least one of the states that were compared. So a lower state may have been missed, which can lie 0.2 eV per atom below this one. In a magnetic alloy or element, PBE0 has several states of the d orbitals, and one of lower symmetry may lie below this one. In our tests in HSE06 one did in four of eight such metals, by 0.04 to 0.21 eV per atom.", "r²SCAN had relaxed the crystal to 12.24 Å³ per atom.", "Band gap (PBE0): none, so it is a metal."]}, "run_times": {"this_calculation": ["r²SCAN single point, 14 runs: from 4 s (6 atoms, 432 k-points, light settings) to 34 s (12 atoms, 216 k-points, spin-polarised, light settings) on 4 vCPUs (Intel Xeon), summing to 4.0 min.", "r²SCAN single point, 4 runs (12 atoms, spin-polarised): from 13 s (216 k-points, light settings) to 28 s (864 k-points) on 16 vCPUs, summing to 75 s.", "r²SCAN relaxation (6 atoms, 8×8×8 k-mesh, spin-polarised, 4 steps): 17 s on 4 vCPUs (Intel Xeon).", "r²SCAN relaxation, 2 runs (12 atoms, 256 k-points, spin-polarised, 4 steps): 18 to 55 s each on 16 vCPUs (Intel Xeon).", "r²SCAN single point, 3 runs (6 atoms, 432 k-points, spin-polarised, light settings): 39 to 84 s each on 4 vCPUs (Intel Xeon), summing to 3.3 min.", "PBE0 single point, 3 runs (spin-polarised): from 2.3 min (6 atoms, 6×6×6 k-mesh) to 19 min (12 atoms, 108 k-points) on 16 vCPUs, summing to 24 min.", "PBE0 single point, with its SCF unconverged, 2 runs (12 atoms, 108 k-points, spin-polarised): 57 s to 3.2 min each on 16 vCPUs.", "PBE0 relaxation (6 atoms, 6×6×6 k-mesh, spin-polarised, 5 steps): 4.8 min on 16 vCPUs (Intel Xeon).", "Together these used 9.8 vCPU-hours."]}}